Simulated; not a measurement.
{"formula": "Ba3Ir2Si4", "space_group": "C2/m", "property": "electric field gradients and quadrupole couplings", "method": {"name": "r²SCAN", "program": "dft", "known_error": "These runs use's own PAW data, which differ from the ground state's."}, "notes": ["The gradients are for atoms at rest. Vzz is the tensor's principal value of largest size. A coupling is the size of eQVzz/h, for the isotope's tabulated quadrupole moment Q (Stone, IAEA, INDC(NDS)-0833, 2021). A site's number counts its element's sites in the structure's order.", "Spin–orbit coupling is left out, which can move the gradients at and beside Ir. In our tests it moved some heavy elements' by next to nothing, and Bi's in Bi₂Se₃ by over half."], "caution": "Some of these results are doubtful; see the notes after them.", "values": {"sites": {"Ba1": {"Vzz_1e21_V_per_m2": -8.61, "asymmetry": 0.31, "isotope": "137Ba", "quadrupole_coupling_size_MHz": 49.1, "highest_NQR_line_MHz": 25.0}, "Ba2": {"Vzz_1e21_V_per_m2": -3.38, "asymmetry": 0.77, "isotope": "137Ba", "quadrupole_coupling_size_MHz": 19.3, "highest_NQR_line_MHz": 10.6}, "Ir": {"Vzz_1e21_V_per_m2": -30.9, "asymmetry": 0.73, "Vzz_axis": "along b", "isotope": "191Ir", "quadrupole_coupling_size_MHz": 610, "highest_NQR_line_MHz": 331}, "Si1": {"Vzz_1e21_V_per_m2": -4.69, "asymmetry": 0.41}, "Si2": {"Vzz_1e21_V_per_m2": 3.05, "asymmetry": 0.11}}}, "structure": {"cell": {"a": 12.052, "b": 4.18, "c": 9.06, "beta": 101}, "sites": [["Ba", "2a", 0, 0, 0], ["Ba", "4i", 0.3916, 0, 0.6142], ["Ir", "4i", 0.301, 0, 0.1931], ["Si", "4i", 0.1267, 0, 0.6976], ["Si", "4i", 0.2802, 0, 0.925]], "relaxed_in": "r²SCAN", "starting_structure": "a calculated one from the Alexandria database"}, "ground_state": {"method": "r²SCAN", "program": "dft", "energy_above_hull_meV_per_atom": 82, "magnetic_order": "none"}, "notes_on_the_results": {"notes": ["By Löwdin's projections in the DFT code, Ir's d orbitals hold 8.09 electrons, and dxy + dx²−y² − (dxz + dyz)/2 − dz² is +0.15, with z along the axis of Vzz. These counts move charge from anions to cations, so they compare only between sites with like neighbours, and to about 0.03 electron. A positive imbalance makes Vzz more positive, but uneven p orbitals, which aren't counted, often outweigh it.", "The gradient at Ir is less sure than the known error says.", "At Ba1, Ba2, Si1 and Si2, a coarser mesh of k-points may change the gradient by up to a quarter, or by 0.04 × 10²¹ V/m² where it is small."]}, "run_times": {"this_property": ["r²SCAN single point with electric field gradients (9 atoms, 1,920 k-points): 34 s on 16 vCPUs (Intel Xeon).", "r²SCAN single point with electric field gradients on a coarser k-mesh as a check (9 atoms, 810 k-points): 66 s on 4 vCPUs (Intel Xeon).", "r²SCAN single point (9 atoms, 400 k-points): 11 s on 16 vCPUs (AMD EPYC).", "Together these used 16 vCPU-minutes."]}}